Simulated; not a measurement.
{"what": "the O 1s XPS line, atom by atom", "series": ["the O 1s line in this stack, by the atom's bonds and depth, with typical atoms of the commonest and the most unlike bondings", "the O 1s line of O in each bonding at an interface, from that of the amorphous SiO₂ there, by the stack"], "stack": "SiO₂ on the polar faces of 4H-SiC (model 4)", "model": "The clean cell has 280 atoms and is 11.1 × 11.1 Å in the plane. It repeats 15 Å of 4H-SiC and 11 Å of amorphous SiO₂, with no vacuum. In the plane the 4H-SiC has r²SCAN's lattice constant (a = 3.078 Å). The film is one small, fully bonded network of about 2.3 g/cm³, which stands in for the glass. Interface 1 has 11 Si–O bonds to the film, with one C adatom on a hollow between three Si (the H3 site) and one C atom on a Si site of the top plane. Interface 2 has six C–Si and three C–O bonds to the film. The cell is one of 48 networks that were annealed by switching bonds under a model of springs, with eight H atoms on chosen sorts of site. The learned potential PET-MAD relaxed the lowest, and r²SCAN chose among eight for a low energy, a clean gap, a small field in the channel and a usual density. The cell was aged until 47 anneals and pushes with PET-MAD proposed nothing that r²SCAN put 0.01 eV lower. r²SCAN then relaxed its atoms and its period. A real interface has many local structures, and this is only one.", "method": "XPS binding energies by ΔSCF in VASP 6.6.1, with plane waves to 420 eV and PAW potentials, in the screened hybrid HSE06, the meta-GGA r²SCAN and the GGA PBEsol, each self-consistent. A binding energy is the total energy with one core electron taken from one atom, less the ground state's, with the atoms held. The valence electrons relax about the hole. The hole is spherical and has no spin, and the other core electrons are frozen, so there are no multiplets, spin–orbit splittings, satellites or widths. The structures were relaxed beforehand in our DFT code's HSE06. The runs have the one k-point (¼, ¼, ¼). The electron leaves the cell, and the hole's periodic images are removed by this study's own solution of Komsa and Pasquarello's model, with the layers' calculated optical permittivities. That leaves a lone hole at its nearest interface, with the thick layer on each side going on for ever, and with any layer of under 8.5 Å between them as it is. No layer has free carriers. The PAW files are C, H, O and Si_GW. VASP's warning from BRMIX comes once, as a charged cell's run starts from neutral atoms' densities, and is harmless there. Where mixing didn't settle, a run went on by direct minimisation, and any error from FEXCP is that first try's.", "known_errors": "Against measurements, this study's HSE06 values (r²SCAN's at metals) were off on average by 0.32 eV (28.4%) in 55 shifts of atoms at interfaces or defects (with the right sign in 50 of the 51 of 0.3 eV or more), 0.33 eV (12.1%) in 16 shifts between layers (with the right sign in 16 of the 16 of 0.3 eV or more) and 0.42 eV (42% of a typical shift of 1 eV) in 38 lines counted from another element's or from a metal's Fermi level. Our marks are 25% with nine right signs in ten for each of the first two groups, and 0.5 eV for the third. By those, the first misses. Without GeO₂'s values, whose miss led us to change Ge's PAW file, the first group was 0.29 eV (26.6%) off, and the first misses. 49 more measured values have no calculated one. A measured peak's assignment to a bonding is itself often inferred, and some were measured on another shell, as Ga's and Ge's 3d. Of the shifts in the first two groups, O's 12 were 0.50 eV (32.1%) off. As a test of the frozen core, HSE06's shifts between gas molecules were set against all-electron ΔSCF in PySCF: O 1s was, on average over 15 shifts, 0.02 eV (1%) off. In r²SCAN, a cell of twice the area moved six shifts in three clean stacks by up to 0.04 eV (4% of a shift of 1 eV), and a 4 × 4 mesh of k-points by up to 0.01. A shift between two layers includes this model's interface dipole. Its error can only be judged from the band offsets, which have the functional's own error too. In our DFT code's HSE06 its barrier for holes from 4H-SiC into amorphous SiO₂, at its (0001) face, is 0.30 eV (11%) under the median of 4 laboratories' measurements, which span 1.1 eV.", "conventions": "A shift is positive where the binding energy is higher, and counts from a layer's mean line in the clean stack: O 1s from that of the amorphous SiO₂. A mean line is that of the layer's regular inner atoms, with their mean initial state and the mean screening of up to three of them. A shift's initial-state part is that of the core's Kohn–Sham level in the ground state, and its final-state part is the rest, which comes from how the hole is screened. Each binding energy is calculated as a difference from the same line in a gas, and put on an absolute scale by the measured O 1s at 539.9 eV in H₂O (as given in Huang, J. Chem. Theory Comput., 20, 7990, 2024). A shift uses no measured value. The valence edge of 4H-SiC is its bulk's, at the layer's middle in the clean stack, in each functional's own bands, and a crystal's includes spin–orbit coupling. Its distance from this cell's last filled level is our DFT code's, with r²SCAN's for PBEsol. A measurement from the Fermi level is higher by that level's height over the edge. An IAO charge is an atom's charge in our DFT code's intrinsic atomic orbitals, in HSE06, without the hole. Atoms keep their numbers in the clean stack. A depth counts from the plane that divides two layers, which an interface's own atoms can lie on either side of. Interface 1 is the Si face, (0001), of 4H-SiC under SiO₂. Interface 2 is the C face, (000-1), of 4H-SiC under SiO₂.", "mean_lines": [{"line": "O 1s", "layer": "amorphous SiO₂", "inner_atoms": 28, "of_which_a_hole_counts_in_the_mean": 3, "shift_eV": "the zero", "O 1s binding energy from the valence edge of 4H-SiC, eV": {"HSE06": 530.92, "r²SCAN": 531.39, "PBEsol": 531.63}, "standard_deviation_of_their_initial_state_shifts_in_PBEsol_eV": 0.15, "slope_of_the_layer's_initial_state_shifts_along_z_in_PBEsol_eV_per_nm": 0.05, "part of the line that is screening by the other layers, in the continuum model, eV": -0.19}], "atoms_with_a_hole": [{"atom": "O273", "place": "1.0 Å into the amorphous SiO₂ from interface 1", "bonds_angstrom": {"Si202": 1.644, "Si179": 1.672}, "bond_angles_degrees": [136], "iao_charge": -0.89, "O 1s shift, eV": {"HSE06": -0.74, "r²SCAN": -0.72, "PBEsol": -0.76}, "parts_of_PBEsol's_shift_eV": {"initial_state": -0.06, "final_state": -0.7}}, {"atom": "O227", "place": "5.0 Å into the amorphous SiO₂ from interface 1", "bonds_angstrom": {"Si207": 1.63, "Si190": 1.635}, "bond_angles_degrees": [133], "iao_charge": -0.91, "O 1s shift, eV": {"HSE06": -0.1, "r²SCAN": -0.1, "PBEsol": -0.1}, "parts_of_PBEsol's_shift_eV": {"initial_state": -0.05, "final_state": -0.05}}, {"atom": "O269", "place": "5.4 Å into the amorphous SiO₂ from interface 2", "bonds_angstrom": {"Si207": 1.633, "Si212": 1.637}, "bond_angles_degrees": [134], "iao_charge": -0.92, "O 1s shift, eV": {"HSE06": 0.07, "r²SCAN": 0.06, "PBEsol": 0.07}, "parts_of_PBEsol's_shift_eV": {"initial_state": 0.05, "final_state": 0.02}}, {"atom": "O258", "place": "4.0 Å into the amorphous SiO₂ from interface 2", "bonds_angstrom": {"Si197": 1.61, "Si207": 1.615}, "bond_angles_degrees": [148], "iao_charge": -0.91, "O 1s shift, eV": {"HSE06": 0.16, "r²SCAN": 0.17, "PBEsol": 0.17}, "parts_of_PBEsol's_shift_eV": {"initial_state": 0.14, "final_state": 0.03}}, {"atom": "O220", "place": "0.6 Å into the amorphous SiO₂ from interface 2", "bonds_angstrom": {"C6": 1.468, "Si213": 1.674}, "bond_angles_degrees": [120], "iao_charge": -0.66, "O 1s shift, eV": {"HSE06": -0.55, "r²SCAN": -0.58, "PBEsol": -0.5}, "parts_of_PBEsol's_shift_eV": {"initial_state": 0.64, "final_state": -1.14}}], "agreement_of_the_functionals_on_those_shifts": {"margin": 0.1, "all methods": {"on_each_atom's_sign": {"agree": 3, "disagree": 0, "too_close_to_tell": 2}, "on_each_pair's_order": {"agree": 9, "disagree": 0, "too_close_to_tell": 1}}, "r²SCAN against HSE06": {"on_each_atom's_sign": {"agree": 3, "disagree": 0, "too_close_to_tell": 2}, "on_each_pair's_order": {"agree": 9, "disagree": 0, "too_close_to_tell": 1}, "mean_difference": -0.002, "mean_absolute_difference_as_percent_of_the_mean_size": 4.3, "mean_absolute_difference_in_changes_between_atoms_as_percent_of_their_mean_size": 5.0}, "PBEsol against HSE06": {"on_each_atom's_sign": {"agree": 3, "disagree": 0, "too_close_to_tell": 2}, "on_each_pair's_order": {"agree": 9, "disagree": 0, "too_close_to_tell": 1}, "mean_difference": 0.008, "mean_absolute_difference_as_percent_of_the_mean_size": 4.9, "mean_absolute_difference_in_changes_between_atoms_as_percent_of_their_mean_size": 6.2}}, "PBEsol's initial-state shifts of all the O atoms, with no hole": [{"layer": "amorphous SiO₂", "bonded_to": "one C and one Si", "atoms": 3, "mean_eV": 0.59, "range_eV": [0.56, 0.64]}, {"layer": "amorphous SiO₂", "bonded_to": "two Si", "atoms": 59, "mean_eV": 0.02, "range_eV": [-0.49, 0.48]}], "median minutes for one hole on 32 CPUs, with each functional starting from the last one's orbitals": {"PBEsol": 3.2, "r²SCAN": 3.6, "HSE06": 17.6}, "run_times": ["single points of the ground state in VASP, in PBEsol, then r²SCAN, then HSE06 (280 atoms): 1,542 s on 32 vCPUs (AMD EPYC).", "single points with a core hole in VASP, in PBEsol, then r²SCAN, then HSE06, 5 runs (280 atoms): 1,253 to 1,984 s each on 32 vCPUs (AMD EPYC, Intel Xeon)."]}